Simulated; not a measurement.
{"formula": "Ca3PN", "space_group": "Pm-3m", "property": "band gap", "method": {"name": "HSE06, without phonons or spin–orbit coupling, but for the values that name the coupling", "program": "dft", "known_error": "In our tests on 150 semiconductors to which it gave 1 to 4 eV, HSE06 missed the measured gap by 0.3 eV on average, and was up to about 1 eV too narrow in ionic ones."}, "notes": ["The remaining notes are on the crystal's structure and ground state.", "A real form can lie above another if it is made at high pressure or temperature. DFT can also misrank two forms, as r²SCAN puts rutile above anatase, and hcp Co above bcc."], "caution": "The crystal's structure or ground state is in some doubt; see the notes after the results.", "structure": {"cell": {"a": 4.699}, "sites": [["Ca", "3c", 0, 0.5, 0.5], ["P", "1a", 0, 0, 0], ["N", "1b", 0.5, 0.5, 0.5]], "relaxed_in": "r²SCAN", "starting_structure": "a calculated one from the Materials Project"}, "values": {"band_gap_eV": 1.63, "gap_type": "direct", "valence_top_at": "Γ", "conduction_bottom_at": "Γ", "least_direct_gap_eV": 1.63, "band_gap_with_spin_orbit_eV": 1.62}, "ground_state": {"method": "r²SCAN", "program": "dft", "energy_above_hull_meV_per_atom": 28, "band_gap_eV": 1.14, "magnetic_order": "none"}, "notes_on_the_results": {"notes": ["The gap with spin–orbit coupling is HSE06's, less the 0.01 eV that the coupling takes from the gap in r²SCAN on this structure.", "The remaining notes are on the crystal's structure and ground state.", "The crystal lies 28 meV per atom above another structure of this formula, one built by analogy with a form of Ca₃AsN, in space group Pnma."]}, "run_times": {"this_property": ["HSE06 single point (5 atoms, 128 k-points): 5 s on 16 vCPUs (AMD EPYC).", "r²SCAN+SOC single point with band energies (5 atoms, 5×5×5 k-mesh, with a search for the band edges): 12 s on 16 vCPUs (AMD EPYC).", "Together these used 4.5 vCPU-minutes.", "Of these, the runs added for a study of the band edges with spin–orbit coupling used 3.2 vCPU-minutes."]}}